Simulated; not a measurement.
{"formula": "KTl2Np3O12", "space_group": "R-3m", "property": "refractive index and optical absorption", "method": {"name": "r²SCAN by independent particles, moved to HSE06's gap, without excitons, local fields, phonons or spin–orbit coupling", "program": "dft", "known_error": "In our tests on 54 crystals with direct gaps over 1.2 eV, it missed the refractive index measured below the gap by 3% on average, while Abbe numbers were about a quarter too high, and absorption near the edge was often only half the measured."}, "notes": ["The onsets share the error of HSE06's gap. In our three tests on gaps that end in an empty f level, HSE06 without spin–orbit coupling lay 0 to 1.1 eV above the measured optical gap.", "The remaining notes are on the crystal's structure and ground state.", "The ground state's two gaps alone don't show whether spin–orbit coupling has inverted the bands.", "Where empty 5f levels set the gap, that in r²SCAN can be far narrower than a hybrid functional's, and we haven't tested it against measurement.", "With spin–orbit coupling a gap in r²SCAN is usually too narrow, unless the bands are inverted, so it needn't be nearer the real one than the gap without."], "caution": "Some of these results are doubtful; see the notes after them.", "values": {"refractive_index_at_long_wavelengths": 2.21, "electronic_permittivity": 4.89, "refractive_index_at_589_nm": 2.36, "refractive_index_at_589_nm_by_polarisation": {"across c": 2.42, "along c": 2.24}, "birefringence_at_long_wavelengths": 0.076, "birefringence_at_589_nm": 0.182, "abbe_number": null, "onset_of_direct_absorption_at_1_per_μm_eV": 3.07, "onset_above_band_gap_eV": 0.78, "onset_of_direct_absorption_at_10_per_μm_eV": 3.16, "direct_absorption_at_589_nm_per_μm": 0, "efficiency_of_an_ideal_solar_cell_0.5_μm_thick_by_direct_absorption_percent": 5.3}, "structure": {"cell": {"a": 7.982, "c": 17.024}, "sites": [["K", "3a", 0, 0, 0], ["Tl", "6c", 0, 0, 0.3899], ["Np", "9d", 0.5, 0, 0.5], ["O", "18h", 0.1263, 0.8737, 0.144], ["O", "18h", 0.1359, 0.8641, 0.7296]], "relaxed_in": "r²SCAN", "starting_structure": "a calculated one from the Alexandria database"}, "ground_state": {"method": "r²SCAN", "program": "dft", "energy_above_hull_meV_per_atom": 71, "magnetic_order": "none"}, "notes_on_the_results": {"notes": ["Every transition is moved up by 1.40 eV, which makes the least direct gap 2.29 eV, as in HSE06. That is also its band gap.", "The transition across r²SCAN's least direct gap, at Γ, is forbidden or nearly so: its Kane energy 2|p|²/m is under 0.01 eV. No transition at that point up to 3.0 eV higher has a mean Kane energy of 1 eV.", "Direct absorption that is under 1 per μm, but can still matter in a thick piece, begins at the least direct gap of 2.29 eV.", "Some polarisation reaches 1 per μm at 3.05 eV, and at 3.39 eV all of them do, a spread of 0.33 eV. By axis, it is first reached at 3.05 eV across c and 3.39 eV along c.", "Up to 9 eV, the mean ε₂, smoothed by 0.1 eV, has 5 peaks, of which the lowest in energy and the most prominent are 5.7 at 3.6 eV, 4.0 at 4.4 eV, 4.7 at 6.7 eV and 6.7 at 8.3 eV.", "The mean index rises by 0.1470 from 656 to 486 nm, for an Abbe number of 9.2, which doesn't count, since the crystal absorbs at or near those wavelengths.", "Sunlight (AM1.5G) offers 9.0 mA/cm² above the band gap of 2.29 eV, of which a film 500 nm thick on a mirror, with no reflection at its front, absorbs 2.9. With only the radiative loss of a perfect absorber with that gap, a film's efficiency would be 5.3%. That is as uncertain as the absorption near the edge.", "The shift exceeds the gap that it corrects, so the strength of the absorption near the edge is uncertain. With an empty 5f shell, the real absorption can begin far under HSE06's gap. UO₃'s begins about 1 eV under it (Wei et al., Chem. Sci. 16, 6744, 2025), and uranyl salts absorb from 2.5 eV (Skrodzki et al., Sci. Rep. 8, 11629, 2018), though our HSE06 gives UO₂F₂ a gap of 5.0 eV. If p, d or f levels of Tl and Np form a band edge, spin–orbit coupling mixes them, which can brighten a weak or forbidden transition, though not one that parity forbids, and can shrink the spread between polarisations. r²SCAN misplaces the f levels of Np, so the transitions from or to them are unreliable.", "Spin–orbit coupling, which is left out, narrows the least direct gap by 0.31 eV, and may move the onsets by as much. The absorption at 589 nm could then be much stronger. A solar cell's efficiency could be far from this one."]}, "run_times": {"this_property": ["HSE06 single point (18 atoms, 4×4×4 k-mesh): 81 s on 16 vCPUs (Intel Xeon).", "r²SCAN single point with independent-particle optics, 2 runs (18 atoms, 98 k-points): 29 s (1 k-point for the optics, 61 empty bands) and 25 min (99 empty bands, k·p interpolation between the k-points) on 4 vCPUs (Intel Xeon).", "Together these used 2.0 vCPU-hours."]}}